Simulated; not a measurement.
{"formula": "LaTiSbO6", "space_group": "P312", "property": "Seebeck coefficient against doping and temperature", "of": {"carriers": "electrons"}, "method": {"name": "Boltzmann equation at a constant relaxation time, on r²SCAN's bands with spin–orbit coupling", "program": "The DFT code and BoltzTraP2 26.3.1", "known_error": "In our only tests with gaps over 1 eV in r²SCAN, on three oxides and TiCoSb, whose gaps reach 2.2 eV, it fell short of all 14 measured coefficients, typically by a third."}, "notes": ["BoltzTraP2 interpolated the bands from 99 k-points that symmetry leaves distinct, and misses further points near the edges by about 2 meV.", "Each mass is that of one parabolic band with as many electrons and the same conductivity or Seebeck coefficient.", "The values without an axis are for grains of all orientations side by side.", "While one sign of carrier conducts, the coefficient depends on how the relaxation time changes with energy, and not on its length. The second set of values has scattering in proportion to the density of states, which in doped crystals missed measurements by more, nearly always falling short, and sometimes had the wrong sign.", "The highest power factor is sought among the dopings of 10¹⁷ to 10²¹ per cm³ that give the coefficient the carriers' own sign, and leave the Fermi level within 0.5 eV of the gap.", "Doping only moves the Fermi level in the static crystal's bands, which is crude at 10²¹ per cm³. Phonon drag and polarons are left out, and whether the crystal can be so doped or so heated isn't calculated.", "The remaining notes are on the crystal's structure and ground state.", "In a wide-gap oxide of Ti, V, Nb, Ta, Mo or W, the gap in r²SCAN is typically 0 to 15% below the measured edge of absorption, by our tests."], "caution": "The crystal's structure or ground state is in some doubt; see the notes after the results.", "values": {"net_doping_per_cm3": [1e+18, 1e+19, 1e+20, 1e+21], "seebeck_coefficient_microvolt_per_K": {"300 K": [-524, -328, -150, -44], "600 K": [-623, -426, -235, -80], "900 K": [-681, -483, -288, -111]}, "seebeck_coefficient_with_scattering_by_density_of_states_microvolt_per_K": {"300 K": [-462, -267, -96, -4], "600 K": [-554, -357, -167, -18], "900 K": [-614, -416, -221, -48]}, "seebeck_coefficient_by_axis_microvolt_per_K": {"a": {"300 K": [-525, -329, -151, -47], "600 K": [-626, -428, -238, -82], "900 K": [-683, -485, -290, -112]}, "c": {"300 K": [-515, -318, -137, -5], "600 K": [-598, -400, -208, -54], "900 K": [-661, -463, -268, -107]}}, "conductivity_over_relaxation_time_1e18_per_ohm_m_s": {"300 K": [0.024, 0.23, 2.2, 15], "600 K": [0.019, 0.19, 1.8, 12], "900 K": [0.014, 0.14, 1.3, 9.3]}, "conductivity_over_relaxation_time_by_axis_1e18_per_ohm_m_s": {"a": {"300 K": [0.031, 0.31, 2.9, 20], "600 K": [0.026, 0.25, 2.4, 17], "900 K": [0.019, 0.19, 1.8, 13]}, "c": {"300 K": [0.0083, 0.082, 0.74, 2.9], "600 K": [0.0058, 0.057, 0.53, 2.5], "900 K": [0.0037, 0.037, 0.35, 2.1]}}, "fermi_level_above_the_conduction_band_bottom_eV": {"300 K": [-0.09, -0.03, 0.05, 0.21], "600 K": [-0.25, -0.13, 0.0, 0.19], "900 K": [-0.44, -0.26, -0.08, 0.14]}, "conductivity_mass_in_electron_masses": {"300 K": [1.2, 1.2, 1.3, 1.9], "600 K": [1.5, 1.5, 1.6, 2.3], "900 K": [2.1, 2.1, 2.1, 3.0]}, "seebeck_mass_in_electron_masses": {"300 K": [1.3, 1.3, 1.3, 1.5], "600 K": [1.4, 1.4, 1.4, 1.4], "900 K": [1.4, 1.4, 1.4, 1.4]}, "highest_power_factor_over_relaxation_time_1e10_W_per_m_K2_s": {"300 K": 5.0, "600 K": 12, "900 K": 15}, "doping_at_that_power_factor_per_cm3": {"300 K": 1e+20, "600 K": 3e+20, "900 K": 4e+20}, "seebeck_coefficient_at_that_power_factor_microvolt_per_K": {"300 K": -137, "600 K": -158, "900 K": -178}, "gap_of_these_bands_eV": 3.47}, "structure": {"cell": {"a": 5.225, "c": 5.187}, "sites": [["La", "1a", 0, 0, 0], ["Ti", "1d", "1/3", "2/3", 0.5], ["Sb", "1f", "2/3", "1/3", 0.5], ["O", "6l", 0.0019, 0.3754, 0.289]], "relaxed_in": "r²SCAN", "starting_structure": "a calculated one from the Materials Project"}, "ground_state": {"method": "r²SCAN", "program": "dft", "energy_above_hull_meV_per_atom": 8, "magnetic_order": "none"}, "notes_on_the_results": {"notes": ["The bands have a gap of 3.47 eV, against a gap of 3.47 eV without spin–orbit coupling. r²SCAN puts empty f bands too low and filled ones too high, so these results would be unreliable if the narrow f bands of La lay near a band edge, which this calculation doesn't tell.", "Within 0.3 eV of their bottom, the conduction bands have minima at Γ (one valley).", "The remaining notes are on the crystal's structure and ground state.", "The crystal lies 8 meV per atom above another structure of this formula, one built by analogy with a form of LaTiTaO₆, in space group Pna2_1."]}, "run_times": {"this_property": ["r²SCAN+SOC single point with band energies, 2 runs (9 atoms, 81 k-points): 8 s (bands at 44 k-points) and 14 s (bands at 95 k-points) on 16 vCPUs (AMD EPYC).", "BoltzTraP2, band interpolation and Boltzmann transport (9 atoms, 22 bands, 99 irreducible k-points): 14 s on 4 vCPUs (Intel Xeon).", "BoltzTraP2, band interpolation and search for valleys (9 atoms, 22 bands, 99 irreducible k-points): 3 s on 4 vCPUs (Intel Xeon).", "Together these used 7.0 vCPU-minutes."]}}